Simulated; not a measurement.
{"formula": "Hg2PuF8", "space_group": "C2", "property": "effective masses", "method": {"name": "r²SCAN without spin–orbit coupling or phonons, as the bare bands' conductivity masses, averaged over each edge's carriers at 300 K", "program": "The DFT code and BoltzTraP2 26.3.1"}, "notes": ["A carrier's mass is the harmonic mean over directions.", "The distance to the next band is the least at one k-point, among the states within 0.1 eV of the edge.", "A density-of-states mass is that of one band with both spins which would hold as many carriers.", "The moments are held in their order, which a real crystal may have lost at 300 K. Another order, even of nearly the same energy, can halve or double a heavy mass.", "In reality an actinide's 5f bands are much changed by spin–orbit coupling and by correlation, which are left out, so the figures for any edge that is made of them are only a rough guide.", "Coordinates of k are in the reciprocal axes of the conventional cell.", "The remaining notes are on the crystal's structure and ground state.", "A partly filled 5f shell has several states in r²SCAN, and a calculation can end in one that is up to 0.1 eV per atom above the lowest, with another gap and another ranking of the magnetic orders. An order of the 5f electrons can distort a crystal far more here than it really does: in our tests it strained a cubic one by 3.5%.", "r²SCAN puts the filled 5f levels of plutonium too high and the empty ones too low, so the real gap may be much wider than r²SCAN's, as it was by 1.5 to 2 eV in our tests of three dioxides.", "With spin–orbit coupling a gap in r²SCAN is usually too narrow, so it needn't be nearer the real one than the gap without.", "r²SCAN can choose the wrong magnetic order, or give one to a crystal that really has none."], "caution": "Some of these results are doubtful; see the notes after them.", "values": {"electron_mass_mₑ": 27, "electron_masses_by_direction_mₑ": {"along a": 23, "along b": 28, "normal to the ab plane": 31}, "electron_density_of_states_mass_mₑ": 13, "effective_density_of_conduction_states_at_300_K_per_cm3": 1.2e+21, "conduction_bottom_at": "near k = (0.34, 0, −0.51)", "distance_to_the_next_conduction_band_of_its_spin_eV": 0.1, "distance_to_the_conduction_bottom_of_the_other_spin_eV": 0.56, "hole_mass_mₑ": 6.8, "hole_masses_by_direction_mₑ": {"at 3° from a": 3.2, "along b": 13, "at 3° from the normal to the ab plane": 17}, "hole_density_of_states_mass_mₑ": 7.4, "effective_density_of_valence_states_at_300_K_per_cm3": 5.1e+20, "valence_top_at": "near k = (0.13, 0.03, −0.37)", "distance_to_the_next_valence_band_of_its_spin_eV": 0.04, "distance_to_the_valence_top_of_the_other_spin_eV": 0.83}, "structure": {"cell": {"a": 7.483, "b": 11.514, "c": 5.278, "beta": 133.32}, "sites": [["Hg", "2a", 0, 0, 0], ["Hg", "2a", 0, 0.345, 0], ["Pu", "2a", 0, 0.6689, 0], ["F", "4c", 0.1439, 0.4999, 0.9246], ["F", "4c", 0.1883, 0.8303, 0.3515], ["F", "4c", 0.1906, 0.0978, 0.4873], ["F", "4c", 0.2472, 0.2142, 0.0662]], "relaxed_in": "r²SCAN", "starting_structure": "a calculated one, made by putting other elements into a structure from the Materials Project or the Crystallography Open Database and relaxing it with the learned potential PET-OMat"}, "ground_state": {"method": "r²SCAN", "program": "dft", "energy_above_hull_meV_per_atom": 34, "magnetic_order": "ferromagnetic", "kind_of_order_is_decided_in_this_method": false}, "notes_on_the_results": {"notes": ["The conduction band comes within 0.02 eV of its bottom at a point near k = (0.13, 0.03, −0.37) too.", "The gap of these bands, 1.68 eV, is well under HSE06's, 3.69, so their edges may be other states than the real ones, or have other shapes.", "The remaining notes are on the crystal's structure and ground state.", "The crystal's relaxation began in space group I-4 with 11 atoms in the primitive cell, and didn't keep that symmetry.", "The ground state's moments on plutonium are the spins alone, without the orbital moments that spin–orbit coupling brings. The real moments on plutonium, and their order, may be quite different, or they may vanish.", "The magnetic order is undecided, since the lowest states are too close to rank with confidence.", "The gap depends on the order: in r²SCAN and on the same k-points, another state, with opposed spins and no net moment, has a gap that is 0.06 eV wider."], "on_the_method": {"known_error": "We have no test on magnets or on bands as narrow as its electrons' and holes', whose masses depend strongly on the functional, and whose real carriers often hop as small polarons."}}, "run_times": {"this_property": ["r²SCAN single point with band energies, 5 runs (11 atoms, 294 k-points, spin-polarised): from 96 s (bands at 2 k-points) to 3.4 min (bands at 170 k-points) on 16 vCPUs (Intel Xeon), summing to 13 min.", "BoltzTraP2, band interpolation and Boltzmann transport (11 atoms, 6 bands, 425 irreducible k-points): 6 s on 4 vCPUs (Intel Xeon).", "Together these used 3.5 vCPU-hours."]}}